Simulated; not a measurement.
{"formula": "Ba3CaMg4", "space_group": "P4/mmm", "property": "relaxed structure and formation energy", "method": {"name": "r²SCAN", "program": "dft", "known_error": "On alloys and other crystals with few anions or none in our tests, it missed measured formation enthalpies by 0.05 eV per atom and volumes by 1.5% on average. Its competing phases and elements may have used any of our builds. Put on one zero, their energies agreed within 0.13 meV per atom in nine of ten, but about one magnetic run in fifty ended in another state."}, "notes": ["A learned potential took the relaxation's first steps, and DFT finished it. No distortion of lower symmetry was looked for, except any that an order of spins or orbitals brings, so the crystal may be unstable against one.", "The hull is built from a list of measured and predicted phases of these elements, in the same method. Most of those were relaxed by a learned potential and then loosely by DFT, which in a few left the potential's cell as it was.", "The states at the Fermi level are averaged over about 0.1 eV.", "A label such as Ba1 counts that element's sites, in the structure's order.", "The formation energy is relative to bcc Ba, fcc Ca and hcp Mg.", "Our list of phases has no other structure of this formula, so none was compared."], "values": {"formation_energy_eV_per_atom": -0.052, "energy_above_hull_meV_per_atom": 33, "cohesive_energy_eV_per_atom": 1.93, "band_gap_eV": 0.0, "states_at_fermi_level_per_eV_per_atom": 0.79, "unenhanced_sommerfeld_coefficient_mJ_per_K2_per_mol_of_atoms": 1.86, "density_g_per_cm3": 2.91, "volume_Å3_per_atom": 39.16, "magnetic_order": "none", "dimensions_of_bonding": 3, "is_polar": false, "nearest_neighbours_Å": {"Mg–Mg": 3.45, "Ca–Mg": 3.48, "Ba–Mg": 3.76}, "neighbours": {"Ba1": "8 Mg at 3.76 Å and 4 Ba at 4.27 Å", "Ba2": "8 Mg (4 at 3.78 and 4 at 3.83 Å), 1 Ca at 4.08 Å and 4 Ba at 4.27 Å", "Ca": "8 Mg at 3.48 Å and 2 Ba at 4.08 Å", "Mg1": "8 Ba (4 at 3.76 and 4 at 3.78 Å)", "Mg2": "1 Mg at 3.45 Å, 4 Ca at 3.48 Å and 4 Ba at 3.83 Å"}, "lowest_mixture_of_other_formulas": [{"formula": "BaMg2", "space_group": "P6_3/mmc", "share_of_atoms": 0.375, "formation_energy_eV_per_atom": -0.097, "structure_is_from": "the Materials Project"}, {"formula": "CaMg2", "space_group": "P6_3/mmc", "share_of_atoms": 0.375, "formation_energy_eV_per_atom": -0.131, "structure_is_from": "the Materials Project"}, {"formula": "Ba", "share_of_atoms": 0.25}], "energy_above_that_mixture_meV_per_atom": 33}, "structure": {"cell": {"a": 4.268, "c": 17.198}, "sites": [["Ba", "1a", 0, 0, 0], ["Ba", "2g", 0, 0, 0.2628], ["Ca", "1b", 0, 0, 0.5], ["Mg", "2h", 0.5, 0.5, 0.1308], ["Mg", "2h", 0.5, 0.5, 0.3998]], "relaxed_in": "r²SCAN", "before_relaxation": {"source": "a calculated one from the Alexandria database", "space_group": "P4/mmm", "cell": {"a": 4.274, "c": 16.973}, "sites": [["Ba", "1a", 0, 0, 0], ["Ba", "2g", 0, 0, 0.2637], ["Ca", "1b", 0, 0, 0.5], ["Mg", "2h", 0.5, 0.5, 0.1313], ["Mg", "2h", 0.5, 0.5, 0.399]]}}, "notes_on_the_results": {"notes": ["The relaxed crystal is itself among the listed phases, one from Alexandria.", "No lower state came from starting with parallel or opposed spins."]}, "run_times": {"relaxation_and_ground_state": ["The learned potential PET-MAD, first guess at the structure, which DFT may not use (8 atoms): 13 s on 4 vCPUs (Intel Xeon).", "r²SCAN single point, 10 runs: from 8 s (8 atoms, 100 k-points, light settings) to 27 s (16 atoms, 64 k-points, spin-polarised, light settings) on 4 vCPUs (AMD EPYC), summing to 3.0 min.", "r²SCAN single point (16 atoms, 50 k-points, spin-polarised, light settings): 13 s on 16 vCPUs (AMD EPYC).", "r²SCAN relaxation (8 atoms, 144 k-points, 6 steps): 36 s on 4 vCPUs (AMD EPYC).", "r²SCAN relaxation (8 atoms, 256 k-points, 4 steps): 12 s on 16 vCPUs (AMD EPYC).", "r²SCAN single point with band energies (8 atoms, 243 k-points, bands at 100 k-points): 10 s on 16 vCPUs (AMD EPYC).", "Together these used 24 vCPU-minutes."]}}